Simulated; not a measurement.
{"formula": "Ba8RhAs3Cl4", "space_group": "R-3m", "property": "electric field gradients and quadrupole couplings", "method": {"name": "r²SCAN+rVV10", "program": "dft", "known_error": "In our tests on 74 crystals, 83 quadrupole couplings of various elements lay typically 10% from the measured ones, and within 25% four times in five, though small ones can be far off."}, "notes": ["The gradients are for atoms at rest. Vzz is the tensor's principal value of largest size. A coupling is the size of eQVzz/h, for the isotope's tabulated quadrupole moment Q (Stone, IAEA, INDC(NDS)-0833, 2021). A site's number counts its element's sites in the structure's order.", "The remaining notes are on the crystal's structure and ground state.", "In our tests on compounds of Rh, Ir, Pd, Pt or Au with oxygen or a halogen, the gap in r²SCAN+rVV10 was typically 30 to 50% narrower than HSE06's, which may itself be too wide."], "values": {"sites": {"Ba1": {"Vzz_1e21_V_per_m2": 4.61, "asymmetry": 0.0, "isotope": "137Ba", "quadrupole_coupling_size_MHz": 26.3, "highest_NQR_line_MHz": 13.2}, "Ba2": {"Vzz_1e21_V_per_m2": 6.74, "asymmetry": 0.66, "isotope": "137Ba", "quadrupole_coupling_size_MHz": 38.4, "highest_NQR_line_MHz": 20.6}, "Rh": {"Vzz_1e21_V_per_m2": 0.31, "asymmetry": 0.0}, "As": {"Vzz_1e21_V_per_m2": 3.81, "asymmetry": 0.14, "isotope": "75As", "quadrupole_coupling_size_MHz": 28.7, "highest_NQR_line_MHz": 14.4}, "Cl1": {"Vzz_1e21_V_per_m2": -1.9, "asymmetry": 0.0, "Vzz_axis": "along c", "isotope": "35Cl", "quadrupole_coupling_size_MHz": 3.76, "highest_NQR_line_MHz": 1.88}, "Cl2": {"Vzz_1e21_V_per_m2": -1.29, "asymmetry": 0.37, "Vzz_axis": "along c", "isotope": "35Cl", "quadrupole_coupling_size_MHz": 2.55, "highest_NQR_line_MHz": 1.3}}}, "structure": {"cell": {"a": 9.305, "c": 22.434}, "sites": [["Ba", "6c", 0, 0, 0.2556], ["Ba", "18h", 0.1621, 0.8379, 0.075], ["Rh", "3a", 0, 0, 0], ["As", "9e", 0.5, 0, 0], ["Cl", "3b", 0, 0, 0.5], ["Cl", "9d", 0.5, 0, 0.5]], "relaxed_in": "r²SCAN+rVV10", "starting_structure": "a calculated one from the Alexandria database"}, "ground_state": {"method": "r²SCAN+rVV10", "program": "dft", "energy_above_hull_meV_per_atom": 0, "magnetic_order": "none"}, "notes_on_the_results": {"notes": ["By Löwdin's projections, Cl1's p orbital along the axis of Vzz holds 1.84 electrons, and the two across it 1.83 each on average; Cl2's p orbital along the axis of Vzz holds 1.83 electrons, and the two across it 1.83 each on average. These counts move charge from anions to cations, so they compare only between sites with like neighbours, and to about 0.03 electron. In our tests an imbalance of under 0.2 electron followed the gradient poorly."]}, "run_times": {"this_property": ["r²SCAN+rVV10 single point with electric field gradients (16 atoms, 4×4×4 k-mesh): 50 s on 4 vCPUs (Intel Xeon).", "r²SCAN+rVV10 single point (16 atoms, 4×4×4 k-mesh): 71 s on 4 vCPUs (Intel Xeon).", "Together these used 8.1 vCPU-minutes."]}}